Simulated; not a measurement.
{"formula": "MgFeRhO4", "space_group": "P4_122", "property": "phonon spectrum", "method": {"name": "harmonic phonons by finite displacements in r²SCAN+U", "program": "The DFT code for the forces and phonopy 4.13 for the interpolation, with our own scripts for the force constants and sums", "known_error": "In our tests of r²SCAN on magnetic insulators, mostly with a U, the highest optical frequency at Γ, without any longitudinal shift, was typically 1% from the measured one and at worst 35% (17 crystals), and the entropy, which lacks the spins' part, up to 22% too low (4)."}, "notes": ["The force constants are from frozen waves at 6 distinct wavevectors, on a superlattice that is at least 11 Å across.", "The LO–TO splitting is from Born charges and ε∞ found by perturbation theory with PBEsol+U, on the crystal as relaxed in PBEsol+U, with a U of 3.5 eV on Fe, so the longitudinal modes and the highest frequency are less sure than the rest.", "The optical frequencies at Γ are without the shift of the longitudinal modes.", "The sums over the modes are given whether or not the crystal survives to each temperature, and leave out anharmonicity, thermal expansion and the spins' part.", "An instability between the calculated wavevectors could be missed, as could a weak one to a uniform strain.", "The Debye temperature is that of a Debye spectrum with the same mean frequency, and can lie far from the usual one, which rests on the sound waves.", "The dispersion's lines are in the reciprocal axes of the conventional cell, and run from Γ up to the wave that doubles the primitive cell. A point with * is interpolated, which is least sure for the lowest branches, and can make a real mode imaginary. At ζ = 0 the longitudinal modes have their shift for that direction.", "The remaining notes are on the crystal's structure and ground state.", "In our tests on oxides, the gap in r²SCAN with a U missed measured ones by 0.5 eV on average, and was about as often too wide as too narrow.", "r²SCAN+U can choose the wrong magnetic order, or give one to a crystal that really has none."], "values": {"has_imaginary_modes": false, "highest_frequency_cm-1": 654, "optical_frequencies_at_gamma_cm-1": [118, 120, 124, 147, 157, 158, 158, 163, 168, 185, 185, 207, 209, 209, 213, 213, 231, 237, 237, 242, 268, 269, 284, 284, 288, 315, 315, 334, 346, 352, 352, 353, 358, 365, 365, 365, 366, 372, 407, 407, 412, 415, 430, 430, 435, 438, 438, 438, 455, 461, 462, 462, 464, 482, 482, 485, 501, 506, 519, 520, 520, 536, 537, 537, 542, 557, 570, 576, 581, 581, 584, 592, 592, 593, 594, 604, 610, 610, 622, 622, 641], "highest_longitudinal_frequency_at_gamma_cm-1": 642, "frequencies_at_zone_boundary_cm-1": {"Z": [70, 70, 71, 71, 127, 127, 148, 148, 157, 157, 172, 172, 185, 185, 191, 191, 208, 208, 228, 228, 229, 229, 269, 269, 270, 270, 279, 279, 320, 320, 343, 343, 348, 348, 355, 355, 360, 360, 379, 379, 395, 395, 408, 408, 435, 435, 440, 440, 441, 441, 447, 447, 462, 462, 462, 462, 474, 474, 498, 498, 524, 524, 526, 526, 530, 530, 543, 543, 575, 575, 576, 576, 582, 582, 592, 592, 596, 596, 606, 606, 637, 637, 645, 645], "X": [85, 87, 98, 99, 144, 148, 151, 151, 152, 164, 167, 169, 177, 179, 182, 191, 203, 204, 210, 212, 238, 241, 260, 267, 294, 297, 308, 325, 327, 330, 332, 334, 334, 342, 342, 346, 351, 357, 368, 383, 387, 388, 404, 409, 410, 418, 424, 434, 437, 451, 453, 455, 462, 465, 476, 477, 484, 485, 498, 509, 515, 521, 525, 527, 528, 528, 541, 552, 564, 570, 571, 576, 579, 583, 589, 590, 596, 597, 607, 609, 634, 634, 649, 651], "R": [92, 92, 93, 93, 133, 133, 138, 138, 151, 151, 169, 169, 194, 194, 197, 197, 205, 205, 213, 213, 241, 241, 250, 250, 309, 309, 311, 311, 317, 317, 338, 338, 342, 342, 355, 355, 360, 360, 362, 362, 383, 383, 403, 403, 412, 412, 432, 432, 433, 433, 460, 460, 464, 464, 475, 475, 491, 491, 500, 500, 514, 514, 526, 526, 534, 534, 540, 540, 570, 570, 576, 576, 582, 582, 588, 588, 594, 594, 602, 602, 643, 643, 654, 654], "M": [113, 120, 123, 123, 125, 128, 134, 134, 171, 174, 180, 183, 183, 190, 190, 197, 213, 214, 214, 223, 263, 271, 271, 276, 276, 278, 281, 290, 311, 317, 317, 343, 354, 360, 360, 360, 367, 367, 379, 388, 388, 390, 390, 390, 407, 407, 423, 426, 437, 442, 442, 456, 456, 471, 471, 479, 489, 489, 494, 507, 530, 530, 537, 537, 538, 538, 541, 541, 558, 563, 568, 568, 578, 584, 584, 590, 606, 610, 610, 619, 619, 619, 620, 627], "A": [131, 131, 133, 133, 139, 139, 143, 143, 147, 147, 153, 153, 172, 172, 193, 193, 234, 234, 239, 239, 244, 244, 245, 245, 305, 305, 310, 310, 326, 326, 330, 330, 336, 336, 340, 340, 367, 367, 371, 371, 384, 384, 401, 401, 417, 417, 418, 418, 438, 438, 460, 460, 462, 462, 483, 483, 489, 489, 501, 501, 526, 526, 528, 528, 540, 540, 546, 546, 563, 563, 565, 565, 580, 580, 582, 582, 607, 607, 621, 621, 622, 622, 628, 628]}, "dispersion_cm-1": {"(ζ, 0, 0)": {"ζ = 0": [0, 0, 0, 118, 120, 124, 147, 157, 158, 159, 163, 168, 185, 187, 207, 209, 212, 213, 216, 231, 237, 242, 263, 268, 269, 284, 284, 288, 315, 315, 334, 346, 352, 352, 353, 358, 365, 365, 366, 368, 372, 407, 412, 415, 419, 430, 431, 435, 438, 438, 443, 455, 461, 462, 464, 482, 482, 485, 501, 506, 515, 519, 520, 521, 536, 537, 540, 542, 557, 570, 576, 581, 582, 584, 592, 593, 594, 604, 606, 610, 620, 622, 641, 642], "ζ = 1/4*": [41, 51, 94, 115, 128, 140, 143, 148, 157, 161, 162, 165, 179, 191, 193, 201, 208, 212, 215, 221, 228, 244, 251, 277, 281, 293, 306, 307, 313, 319, 334, 338, 343, 344, 348, 355, 360, 363, 371, 374, 375, 399, 410, 410, 414, 427, 428, 434, 438, 440, 445, 461, 461, 462, 466, 481, 483, 485, 502, 504, 516, 521, 523, 525, 532, 534, 537, 549, 560, 570, 573, 581, 581, 584, 588, 589, 593, 604, 606, 616, 624, 629, 640, 649], "ζ = 1/2": [85, 87, 98, 99, 144, 148, 151, 151, 152, 164, 167, 169, 177, 179, 182, 191, 203, 204, 210, 212, 238, 241, 260, 267, 294, 297, 308, 325, 327, 330, 332, 334, 334, 342, 342, 346, 351, 357, 368, 383, 387, 388, 404, 409, 410, 418, 424, 434, 437, 451, 453, 455, 462, 465, 476, 477, 484, 485, 498, 509, 515, 521, 525, 527, 528, 528, 541, 552, 564, 570, 571, 576, 579, 583, 589, 590, 596, 597, 607, 609, 634, 634, 649, 651]}, "(ζ, ζ, 0)": {"ζ = 0": [0, 0, 0, 118, 120, 124, 147, 157, 158, 159, 163, 168, 185, 187, 207, 209, 212, 213, 216, 231, 237, 242, 263, 268, 269, 284, 284, 288, 315, 315, 334, 346, 352, 352, 353, 358, 365, 365, 366, 368, 372, 407, 412, 415, 419, 430, 431, 435, 438, 438, 443, 455, 461, 462, 464, 482, 482, 485, 501, 506, 515, 519, 520, 521, 536, 537, 540, 542, 557, 570, 576, 581, 582, 584, 592, 593, 594, 604, 606, 610, 620, 622, 641, 642], "ζ = 1/4*": [70, 71, 123, 129, 135, 136, 142, 145, 149, 151, 170, 173, 180, 181, 188, 201, 208, 216, 222, 226, 234, 237, 253, 271, 272, 300, 307, 312, 318, 319, 334, 337, 343, 346, 347, 352, 360, 364, 376, 378, 379, 393, 405, 409, 415, 424, 427, 429, 431, 446, 451, 452, 454, 463, 472, 481, 483, 486, 500, 504, 520, 520, 528, 529, 532, 536, 541, 546, 562, 569, 575, 576, 579, 581, 587, 591, 592, 604, 616, 620, 622, 623, 635, 643], "ζ = 1/2": [113, 120, 123, 123, 125, 128, 134, 134, 171, 174, 180, 183, 183, 190, 190, 197, 213, 214, 214, 223, 263, 271, 271, 276, 276, 278, 281, 290, 311, 317, 317, 343, 354, 360, 360, 360, 367, 367, 379, 388, 388, 390, 390, 390, 407, 407, 423, 426, 437, 442, 442, 456, 456, 471, 471, 479, 489, 489, 494, 507, 530, 530, 537, 537, 538, 538, 541, 541, 558, 563, 568, 568, 578, 584, 584, 590, 606, 610, 610, 619, 619, 619, 620, 627]}, "(0, 0, ζ)": {"ζ = 0": [0, 0, 0, 119, 120, 124, 147, 157, 158, 158, 163, 185, 185, 191, 207, 209, 209, 213, 213, 231, 237, 237, 242, 268, 269, 284, 284, 288, 315, 315, 334, 346, 352, 352, 353, 358, 365, 365, 366, 372, 377, 407, 407, 412, 430, 430, 431, 438, 438, 438, 455, 457, 461, 462, 462, 464, 482, 482, 485, 506, 519, 520, 520, 529, 536, 537, 537, 542, 564, 570, 576, 581, 581, 584, 592, 592, 594, 604, 610, 610, 622, 622, 636, 641], "ζ = 1/4*": [35, 36, 67, 100, 104, 137, 149, 154, 161, 165, 166, 170, 180, 198, 199, 199, 208, 211, 219, 220, 232, 238, 259, 267, 268, 278, 281, 286, 307, 335, 336, 339, 343, 354, 355, 360, 361, 364, 369, 377, 384, 403, 408, 411, 432, 432, 437, 438, 438, 440, 448, 454, 461, 462, 463, 466, 474, 480, 490, 504, 521, 522, 523, 528, 532, 534, 541, 542, 568, 572, 577, 579, 580, 586, 586, 595, 596, 599, 605, 611, 627, 636, 639, 642], "ζ = 1/2": [70, 70, 71, 71, 127, 127, 148, 148, 157, 157, 172, 172, 185, 185, 191, 191, 208, 208, 228, 228, 229, 229, 269, 269, 270, 270, 279, 279, 320, 320, 343, 343, 348, 348, 355, 355, 360, 360, 379, 379, 395, 395, 408, 408, 435, 435, 440, 440, 441, 441, 447, 447, 462, 462, 462, 462, 474, 474, 498, 498, 524, 524, 526, 526, 530, 530, 543, 543, 575, 575, 576, 576, 582, 582, 592, 592, 596, 596, 606, 606, 637, 637, 645, 645]}}, "density_of_states": {"bin_width_cm-1": 40, "percent_of_modes": [0, 1, 3, 7, 8, 6, 4, 5, 10, 7, 8, 8, 6, 9, 11, 6, 2]}, "mean_frequency_cm-1": 385, "mean_frequency_by_element_cm-1": {"Mg": 337, "Fe": 237, "Rh": 252, "O": 466}, "debye_temperature_of_the_mean_frequency_K": 738, "widest_gap_cm-1": 0, "zero_point_energy_meV_per_atom": 71.5, "vibrational_free_energy_meV_per_atom": {"50 K": 71, "100 K": 71, "200 K": 64, "298 K": 51, "600 K": -25, "1000 K": -180}, "vibrational_entropy_J_per_K_mol_atoms": {"50 K": 0.6, "100 K": 3.0, "200 K": 9.6, "298 K": 16.2, "600 K": 30.9, "1000 K": 43.0}, "isochoric_heat_capacity_J_per_K_mol_atoms": {"50 K": 1.6, "100 K": 5.8, "200 K": 13.9, "298 K": 18.5, "600 K": 23.0, "1000 K": 24.2}, "isochoric_specific_heat_at_298_K_J_per_g_K": 0.524, "mean_on_site_force_constant_N_per_m": {"Mg": 184, "Fe": 229, "Rh": 504, "O": 221}, "rms_displacement_along_one_axis_at_298_K_Å": {"Mg": 0.073, "Fe": 0.071, "Rh": 0.056, "O": 0.072}, "rms_displacement_along_one_axis_at_0_K_Å": {"Mg": 0.049, "Fe": 0.04, "Rh": 0.03, "O": 0.052}, "rms_displacement_by_axis_at_298_K_Å": {"Mg": {"c": 0.073, "perpendicular to c": 0.073}, "Fe": {"c": 0.07, "perpendicular to c": 0.071}, "Rh": {"c": 0.055, "perpendicular to c": 0.056}, "O": {"c": 0.072, "perpendicular to c": 0.073}}}, "structure": {"cell": {"a": 5.995, "c": 8.524}, "sites": [["Mg", "4c", 0.2539, 0.2539, 0.375], ["Fe", "4a", 0, 0.2465, 0], ["Rh", "4b", 0.5, 0.2437, 0], ["O", "8d", 0.0126, 0.2464, 0.7612], ["O", "8d", 0.249, 0.4767, 0.99]], "relaxed_in": "r²SCAN+U (U = 2.5 eV on Fe)", "starting_structure": "a calculated one from the Open Quantum Materials Database"}, "ground_state": {"method": "r²SCAN+U", "program": "dft", "energy_above_hull_meV_per_atom": 6, "magnetic_order": "antiferromagnetic"}, "notes_on_the_results": {"notes": ["The zone's boundary is listed only where a wave doubles the cell. The softest mode there has 40% of its kinetic energy on Rh, 25% on Fe, 25% on O and 10% on Mg, and moves the atoms mostly perpendicular to c.", "The spectrum has no gap wider than 6 cm⁻¹.", "The forces are those of its calculated antiferromagnetic order at 0 K."]}, "run_times": {"this_property": ["r²SCAN+U single point, 101 runs (spin-polarised): from 1.9 min (56 atoms, 64 k-points) to 14 min (112 atoms, 32 k-points) on 16 vCPUs, summing to 10 h.", "PBEsol+U single point, 3 runs (56 atoms, spin-polarised): from 63 s (3×3×3 k-mesh) to 2.5 min (128 k-points) on 16 vCPUs (Intel Xeon), summing to 5.3 min.", "PBEsol+U relaxation (56 atoms, 36 k-points, spin-polarised, 6 steps): 1.7 min on 16 vCPUs (Intel Xeon).", "PBEsol+U single point with band energies, 2 runs (56 atoms, 5×5×5 k-mesh, spin-polarised): 2.7 min (bands at 16 k-points) and 2.8 min (bands at 46 k-points) on 16 vCPUs (Intel Xeon).", "PBEsol+U DFPT permittivity and Born charges with their ground state (56 atoms, 36 k-points, further k-points of its own for the field's response, spin-polarised): 2.7 min on 16 vCPUs (Intel Xeon).", "phonopy, phonon spectrum and thermal properties from given force constants (28 atoms): 4 s on 4 vCPUs (AMD EPYC).", "phonopy, phonon density of states from given force constants (28 atoms): 2 s on 4 vCPUs (AMD EPYC).", "phonopy, phonon dispersion from given force constants (28 atoms): 2 s on 4 vCPUs (AMD EPYC).", "Together these used 167 vCPU-hours."]}}